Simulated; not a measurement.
{"formula": "Mn4P3", "space_group": "C2/m", "property": "relaxed structure and formation energy", "method": {"name": "r²SCAN", "program": "dft", "known_error": "On magnetic metals in our tests, it missed measured formation enthalpies by 0.08 eV per atom and volumes by 2% on average. Its competing phases and elements may have used any of our builds. Put on one zero, their energies agreed within 0.13 meV per atom in nine of ten, but about one magnetic run in fifty ended in another state."}, "notes": ["The hull is built from a list of measured and predicted phases of these elements, in the same method. Most of those were relaxed by a learned potential and then loosely by DFT, which in a few left the potential's cell as it was.", "In our tests the cohesive energies of 22 transition metals missed by 0.4 eV per atom on average, and a compound carries its elements' errors in proportion.", "The states at the Fermi level are averaged over about 0.1 eV.", "A label such as Mn1 counts that element's sites, in the structure's order.", "The formation energy is relative to antiferromagnetic δ-Mn (lower in r²SCAN than its usual form) and black P (measured enthalpies usually start from red P or else from white P, which lies higher).", "r²SCAN can give a metal moments that are too large, or that the real one lacks, and can choose the wrong order.", "r²SCAN's large moments on Mn made several metals' volumes over 5% too large in our tests."], "structure": {"cell": {"a": 12.918, "b": 3.34, "c": 8.953, "beta": 100.11}, "sites": [["Mn", "2a", 0, 0, 0], ["Mn", "2c", 0, 0, 0.5], ["Mn", "4i", 0.2191, 0, 0.1674], ["Mn", "4i", 0.3378, 0, 0.5702], ["Mn", "4i", 0.434, 0, 0.2621], ["P", "4i", 0.0643, 0, 0.2706], ["P", "4i", 0.1755, 0, 0.6473], ["P", "4i", 0.3616, 0, 0.0097]], "relaxed_in": "r²SCAN", "before_relaxation": {"source": "a guess, made by putting other elements into another crystal's structure, and relaxing or resizing it with learned potentials", "space_group": "C2/m", "cell": {"a": 13.078, "b": 3.28, "c": 8.86, "beta": 100.91}, "sites": [["Mn", "2a", 0, 0, 0], ["Mn", "2c", 0, 0, 0.5], ["Mn", "4i", 0.2232, 0, 0.1722], ["Mn", "4i", 0.3369, 0, 0.5622], ["Mn", "4i", 0.4344, 0, 0.2672], ["P", "4i", 0.0654, 0, 0.2713], ["P", "4i", 0.1763, 0, 0.6485], ["P", "4i", 0.3596, 0, 0.0104]]}}, "values": {"formation_energy_eV_per_atom": -0.554, "energy_above_hull_meV_per_atom": 2, "cohesive_energy_eV_per_atom": 3.85, "band_gap_eV": 0.0, "states_at_fermi_level_per_eV_per_atom": 0.42, "unenhanced_sommerfeld_coefficient_mJ_per_K2_per_mol_of_atoms": 1.0, "density_g_per_cm3": 5.46, "volume_Å3_per_atom": 13.58, "magnetic_order": "antiferromagnetic", "kind_of_order_is_decided_in_this_method": true, "net_moment_μB_per_formula_unit": 0.0, "dimensions_of_bonding": 3, "is_polar": false, "nearest_neighbours_Å": {"Mn–P": 2.29}, "neighbours": {"Mn1": "6 P (2 at 2.42 and 4 at 2.46 Å) and 2 Mn at 2.96 Å [MnP₆ octahedron, angles 85 to 95°]", "Mn2": "4 P (2 at 2.35 and 2 at 2.41 Å) and 8 Mn (4 at 2.72 and 4 at 2.83 Å)", "Mn3": "6 P at 2.35 to 2.57 Å and 4 Mn (1 at 2.76, 1 at 2.96 and 2 at 3.07 Å) [MnP₆ octahedron, angles 81 to 98°]", "Mn4": "5 P (1 at 2.32, 2 at 2.41 and 2 at 2.55 Å) and 7 Mn at 2.83 to 3.07 Å", "Mn5": "5 P (1 at 2.29, 2 at 2.36 and 2 at 2.42 Å) and 6 Mn at 2.72 to 3.12 Å", "P1": "7 Mn at 2.35 to 2.42 Å", "P2": "8 Mn at 2.32 to 2.57 Å", "P3": "6 Mn at 2.29 to 2.51 Å"}, "lowest_mixture_of_other_formulas": [{"formula": "MnP", "space_group": "Pnma", "share_of_atoms": 0.571, "formation_energy_eV_per_atom": -0.558, "structure_is_from": "the Materials Project"}, {"formula": "Mn2P", "space_group": "Pnma", "share_of_atoms": 0.429, "formation_energy_eV_per_atom": -0.553, "structure_is_by_analogy": true}], "energy_above_that_mixture_meV_per_atom": 2}, "notes_on_the_results": {"notes": ["DFT reaches this structure both by itself and after a learned potential has taken the relaxation's first steps. No distortion of lower symmetry was looked for, except any that an order of spins or orbitals brings, so the crystal may be unstable against one.", "Through its 4 to 6 P, each Mn shares faces with 0 to 2 Mn, edges with 6 to 11 Mn, and corners with 10 to 15 Mn (Mn–P–Mn 120 to 151°).", "The Mn₂P in the mixture lies 18 meV per atom below a measured form, which is in space group P-62m (COD 1539073).", "Another structure of this formula, one built by analogy with a form of V₄P₃, in space group Cmcm, lies 10 meV per atom above the crystal.", "The relaxed crystal is itself among the listed phases, one built by analogy with a form of Mn₄As₃."]}, "run_times": {"relaxation_and_ground_state": ["The learned potential PET-OMat, first guess at the structure, which DFT may not use (14 atoms): 9 s on 4 vCPUs (Intel Xeon).", "r²SCAN single point, 2 runs (14 atoms, 60 k-points, spin-polarised): 16 to 18 s each on 4 vCPUs.", "r²SCAN single point, 72 runs (spin-polarised): from 7 s (14 atoms, 240 k-points, light settings) to 44 s (28 atoms, 120 k-points, light settings) on 16 vCPUs, summing to 20 min.", "r²SCAN relaxation, 7 runs (spin-polarised): from 13 s (14 atoms, 96 k-points, 6 steps) to 69 s (28 atoms, 120 k-points, 9 steps) on 16 vCPUs, summing to 4.9 min.", "r²SCAN single point with band energies (28 atoms, 270 k-points, bands at 182 k-points, spin-polarised): 71 s on 16 vCPUs (AMD EPYC).", "Together these used 7.1 vCPU-hours."]}}